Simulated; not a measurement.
{"formula": "Ni(NO3)2", "space_group": "Pa-3", "property": "band gap and magnetic moments under pressure", "method": {"name": "r²SCAN+U (U = 2.4 eV on Ni), from cells of slightly less and more volume with the shape and atoms relaxed, at 0 K", "program": "dft", "known_error": "In our tests of r²SCAN on nine mostly stiff crystals without moments, the gap's dE/d ln V was on average 1.0 eV from the measured one and its dE/dP 7 meV per GPa, though a soft crystal's error per GPa can be many times that, and those tests say nothing of a magnet's slopes."}, "notes": ["The remaining notes are on the crystal's structure and ground state.", "In our tests on oxides of divalent Mn or Ni, the gap in r²SCAN with a U was mostly too narrow, by up to 1.8 eV.", "r²SCAN+U can choose the wrong magnetic order, or give one to a crystal that really has none."], "caution": "Some of these results are doubtful; see the notes after them.", "structure": {"cell": {"a": 7.409}, "sites": [["Ni", "4a", 0, 0, 0], ["N", "8c", 0.322, 0.322, 0.322], ["O", "24d", 0.0572, 0.7046, 0.3179]], "relaxed_in": "r²SCAN+U (U = 2.4 eV on Ni)", "starting_structure": "a calculated one from the Open Quantum Materials Database"}, "values": {"gap_slope_with_pressure_meV_per_GPa": null, "gap_slope_with_log_volume_eV": null, "least_direct_gap_slope_with_log_volume_eV": 1.1, "log_moment_slope_with_log_volume": -0.04, "hydrostatic_bulk_modulus_GPa": 55.0}, "ground_state": {"method": "r²SCAN+U", "program": "dft", "energy_above_hull_meV_per_atom": 0, "band_gap_eV": 3.83, "magnetic_order": "ferromagnetic", "kind_of_order_is_decided_in_this_method": false}, "notes_on_the_results": {"notes": ["With 2% less and more volume (steps of 0.02 in ln V), and the shape and atoms relaxed, in the same magnetic order, the pressure changes by +1.14 and −1.06 GPa, which is a bulk modulus of 55.0 GPa.", "The r²SCAN+U gap changes by −26 meV when squeezed and by −1 meV when stretched. Those make no single slope, as the bottom of the conduction bands moves to another k-point when stretched. The squeezed side alone gives a dE/d ln V of 1.29 eV and the stretched side −0.07, and neither counts as a result.", "The least direct gap changes by −23 meV when squeezed and by +21 meV when stretched, so its dE/d ln V is 1.10 eV and its dE/dP is −20.0 meV per GPa.", "The integral of the spin density's size, which is 0.23 μB per atom, changes by +0.09% when squeezed and by −0.09% when stretched, so d ln m/d ln V is −0.04. The net moment doesn't change.", "The remaining notes are on the crystal's structure and ground state.", "The magnetic order is undecided, since the lowest states are too close to rank with confidence.", "The gap depends on the order: in r²SCAN+U and on the same k-points, another state, with opposed spins and no net moment, has a gap that is 0.08 eV wider."]}, "run_times": {"this_property": ["r²SCAN+U relaxation in a fixed cell, 3 runs (36 atoms, 5×5×5 k-mesh, spin-polarised): from 20 s (2 steps) to 33 s (4 steps) on 16 vCPUs, summing to 76 s.", "r²SCAN+U single point with band energies, 3 runs (36 atoms, 5×5×5 k-mesh, bands at 20 k-points, spin-polarised): 15 to 20 s each on 16 vCPUs (AMD EPYC), summing to 51 s.", "Together these used 34 vCPU-minutes."]}}